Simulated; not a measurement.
{"formula": "Ag2CdGeTe2Se2", "space_group": "C2", "property": "piezoelectric response", "method": {"name": "r²SCAN+rVV10, from the Berry phases and stresses of strained cells, the Born charges and the vibrations at Γ, at 0 K, with the response to a field in r²SCAN", "program": "dft", "known_error": "In our tests of r²SCAN on three crystals like wurtzite, d₃₃ was 2 to 20% from the measured one, and a soft crystal's coefficients, or those whose electrons' and atoms' parts largely cancel, can be much further off."}, "notes": ["The coefficients are the independent ones of one domain, in Voigt's notation, with x along a and y in the plane of a and b. e is for a held strain, and d for a free crystal.", "The remaining notes are on the crystal's structure and ground state.", "The ground state's two gaps alone don't show whether spin–orbit coupling has inverted the bands.", "r²SCAN+rVV10 puts Cu's and Ag's filled d levels too high, so such a compound's gap is typically 0.6 to 1.1 eV too narrow, and can close.", "With spin–orbit coupling a gap in r²SCAN+rVV10 is usually too narrow, unless the bands are inverted, so it needn't be nearer the real one than the gap without."], "caution": "Some of these results are doubtful; see the notes after them.", "structure": {"cell": {"a": 13.625, "b": 6.096, "c": 6.067, "beta": 115.02}, "sites": [["Ag", "4c", 0.2481, 0, 0.2837], ["Cd", "2a", 0, 0.5347, 0], ["Ge", "2b", 0, 0.0522, 0.5], ["Te", "4c", 0.1307, 0.7986, 0.8459], ["Se", "4c", 0.114, 0.2608, 0.3693]], "relaxed_in": "r²SCAN+rVV10", "starting_structure": "a calculated one from the Open Quantum Materials Database"}, "values": {"largest_longitudinal_e_C_per_m2": 0.24, "largest_longitudinal_d_pC_per_N": 6.5, "largest_shear_d_pC_per_N": 12.2, "size_of_hydrostatic_d_pC_per_N": null, "largest_longitudinal_g_mV_m_per_N": 54.7, "largest_thickness_coupling_k2_percent": 0.8, "largest_shear_thickness_coupling_k2_percent": 1.9, "largest_clamped_film_e31f_C_per_m2": 0.25, "largest_harvesting_figure_GPa": 0.5, "e_C_per_m2": {"e14": -0.1, "e16": 0.17, "e21": 0.18, "e22": 0.06, "e23": -0.15, "e25": -0.07, "e34": -0.02, "e36": -0.08}, "d_pC_per_N": {"d14": -4.8, "d16": 8.7, "d21": 6.0, "d22": 1.9, "d23": -6.1, "d25": -1.2, "d34": -1.5, "d36": -4.1}, "elastic_constants_GPa": {"C11": 51.9, "C12": 35.0, "C13": 32.1, "C22": 54.7, "C23": 41.6, "C33": 67.0, "C44": 18.7, "C55": 12.2, "C66": 19.2, "C15": -2.6, "C25": 1.5, "C35": 7.4, "C46": -1.0}}, "ground_state": {"method": "r²SCAN+rVV10", "program": "dft", "energy_above_hull_meV_per_atom": 34, "magnetic_order": "none"}, "notes_on_the_results": {"notes": ["The longitudinal e is largest in size along (x, y, z) = (−0.76, 0.61, 0.24), at +0.24 C/m². Of that, −0.70 comes from the electrons with the atoms held, and +0.94 from the atoms' shifts.", "A plate's most nearly longitudinal thickness vibration has a coupling k² of up to 0.8%, with the plate's normal along (x, y, z) = (−0.79, 0.57, 0.23). Along it, the static permittivity with the cell held is 13.1, and the stiffness against stretching is 63 GPa. A shear thickness vibration's k² is up to 1.9%, with the normal along (x, y, z) = (−0.94, 0.00, 0.35). Its motion is along (x, y, z) = (0.00, 1.00, 0.00), with an e of 0.21 C/m² in size and a stiffness at zero field of 19.8 GPa. The static permittivity along that normal is 12.7.", "In a film that its substrate holds in the plane, the transverse coefficient e₃₁,f, which is the charge on its faces for a stretch in the plane, is up to 0.25 C/m² in size, with the film's normal along (x, y, z) = (−0.76, 0.59, 0.27). With that normal, e₃₁,f is −0.25 C/m² for a stretch along (x, y, z) = (−0.06, −0.47, 0.88), against −0.17 for one across that. Of the −0.25, +0.61 comes from the electrons with the atoms held, and −0.86 from the atoms' shifts. The harvesting figure e₃₁,f²/ε is up to 0.5 GPa, with the normal along (x, y, z) = (−0.77, 0.59, 0.27), where the film's relative permittivity is 13.2.", "In size, the largest longitudinal d is 6.5 pC/N, along (x, y, z) = (−0.77, 0.62, 0.17). The largest voltage coefficient g of a plate with electrodes on its faces, which is d over the free crystal's permittivity, both along its normal, is 54.7 mV m/N, along (x, y, z) = (−0.78, 0.60, 0.17). The largest shear coefficient of any cut is 12.2 pC/N in size, with the field along b, and the shear in the plane normal to the field. The hydrostatic coefficient is too unsure to count as a result, since a small error in the forces would change it by more than a quarter. For a field along the polar axis, in whichever sense gives the larger result, the least of the three principal strain coefficients is −6.0 pC/N.", "Those oversensitive figures came out as follows: the hydrostatic coefficient 1.7 pC/N.", "The electrons' and the atoms' parts largely cancel, so e and the figures that follow from it are rough.", "Spin–orbit coupling may invert the bands, and these values, which leave it out, could then be far off."]}, "run_times": {"this_property": ["r²SCAN+rVV10 finite-difference Γ-point phonons with their ground state (8 atoms, 180 k-points): 2.5 min on 16 vCPUs (AMD EPYC).", "r²SCAN DFPT permittivity and Born charges with their ground state (8 atoms, 180 k-points, further k-points of its own for the field's response): 3.5 min on 16 vCPUs (AMD EPYC).", "r²SCAN+rVV10 single point with Berry-phase polarisation, 5 runs (8 atoms, 8×8×8 k-mesh): 62 s to 3.2 min each on 16 vCPUs, summing to 8.9 min.", "r²SCAN+rVV10 single point with Berry-phase polarisation, 2 runs (8 atoms, 8×8×8 k-mesh): 13 to 19 s each on one H100 GPU.", "r²SCAN+rVV10 single point with Berry-phase polarisation, 2 runs (8 atoms, 8×8×8 k-mesh): 5.2 to 5.3 min each on 4 vCPUs (Intel Xeon).", "Together these used 4.7 vCPU-hours and 32 s of an H100."]}}